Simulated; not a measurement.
{"series": "AlN with n Ca on cation sites and n Zr on cation sites, in a cell of 48 formula units, stress-free", "what_changes": "the number n", "about": "These values are gathered from the members' own records, and the series may have further members that aren't given here. A pair of members is compared in the methods that have both. The methods disagree on it if two put it in opposite orders, each by more than any stated margin, and it's otherwise too close to tell if one is within that margin. Signs are counted likewise. A percentage is null where the mean size is within the margin. Agreement between methods doesn't show that they're right.", "quantities": [{"quantity": "the rock salt phase's energy over the wurtzite phase's, in meV per formula unit", "methods_and_checks": ["DFT, from structures that the learned potential PET-MAD proposed. Each semilocal functional has its own relaxations, and any other method is a single point on those of r²SCAN+rVV10. Rock salt's cations are always quasi-random. The nearest checks against measurements follow, for r²SCAN+rVV10. The dopant's share past which rock salt is lower than wurtzite, against where it first appears in films: 33% off on 4 values (mark 25%). This missed our marks. It's 49% against 35 to 40% in AlScN, 37% against 58% in ZnMgO, and 19% against 30% in AlCrN."], "members": [{"member": "n = 0 (Al48N48)", "r²SCAN+rVV10": 300.9, "r²SCAN": 342.2, "PBEsol": 208.7, "LDA": 194.0, "HSE06": 290.4, "RPA@r²SCAN": 313.4}, {"member": "n = 2 (Al44Ca2Zr2N48)", "r²SCAN+rVV10": 299.5, "r²SCAN": 341.7, "PBEsol": 204.1, "LDA": 190.2, "HSE06": 292.7}, {"member": "n = 4 (Al40Ca4Zr4N48)", "r²SCAN+rVV10": 282.6, "r²SCAN": 325.3, "PBEsol": 188.3, "LDA": 174.1, "HSE06": 281.3}, {"member": "n = 6 (Al36Ca6Zr6N48)", "r²SCAN+rVV10": 253.2, "r²SCAN": 296.5, "PBEsol": 163.9, "LDA": 147.3, "HSE06": 258.6}, {"member": "n = 8 (Al32Ca8Zr8N48)", "r²SCAN+rVV10": 224.1, "r²SCAN": 261.7, "PBEsol": 148.3, "LDA": 130.1, "HSE06": 234.1}, {"member": "n = 12 (Al24Ca12Zr12N48)", "r²SCAN+rVV10": 87.3, "r²SCAN": 125.8, "PBEsol": 36.5, "LDA": 13.3, "HSE06": 107.7}], "agreement": {"margin": 2.0, "all methods": {"on_each_member's_sign": {"agree": 6, "disagree": 0}, "on_each_pair's_order": {"agree": 14, "disagree": 1}}, "r²SCAN against r²SCAN+rVV10": {"on_each_member's_sign": {"agree": 6, "disagree": 0}, "on_each_pair's_order": {"agree": 14, "disagree": 0, "too_close_to_tell": 1}, "mean_difference": 40.9, "mean_absolute_difference_as_percent_of_the_mean_size": 17.0, "mean_absolute_difference_in_changes_between_members_as_percent_of_their_mean_size": 3.2}, "PBEsol against r²SCAN+rVV10": {"on_each_member's_sign": {"agree": 6, "disagree": 0}, "on_each_pair's_order": {"agree": 14, "disagree": 0, "too_close_to_tell": 1}, "mean_difference": -83.0, "mean_absolute_difference_as_percent_of_the_mean_size": 34.4, "mean_absolute_difference_in_changes_between_members_as_percent_of_their_mean_size": 21.3}, "LDA against r²SCAN+rVV10": {"on_each_member's_sign": {"agree": 6, "disagree": 0}, "on_each_pair's_order": {"agree": 14, "disagree": 0, "too_close_to_tell": 1}, "mean_difference": -99.8, "mean_absolute_difference_as_percent_of_the_mean_size": 41.4, "mean_absolute_difference_in_changes_between_members_as_percent_of_their_mean_size": 16.7}, "HSE06 against r²SCAN+rVV10": {"on_each_member's_sign": {"agree": 6, "disagree": 0}, "on_each_pair's_order": {"agree": 14, "disagree": 0, "too_close_to_tell": 1}, "mean_difference": 2.87, "mean_absolute_difference_as_percent_of_the_mean_size": 3.8, "mean_absolute_difference_in_changes_between_members_as_percent_of_their_mean_size": 16.0}}}, {"quantity": "the wurtzite phase's gap, in eV", "methods_and_checks": ["DFT, from structures that the learned potential PET-MAD proposed. Each semilocal functional has its own relaxations, and any other method is a single point on those of r²SCAN+rVV10. The gap counts a defect's level. The nearest checks against measurements follow. The HSE06 gap, against AlScN, AlBN, AlYN and ZnMgO films: 12% off on 13 values (mark 10%); the changes are 39% off; 7 of 8 go the right way. This missed our marks."], "members": [{"member": "n = 0 (Al48N48)", "r²SCAN+rVV10": 4.89, "r²SCAN": 4.9, "PBEsol": 4.11, "LDA": 4.42, "HSE06": 5.63, "G₀W₀@r²SCAN": 6.42}, {"member": "n = 2 (Al44Ca2Zr2N48)", "r²SCAN+rVV10": 3.83, "r²SCAN": 3.85, "PBEsol": 3.31, "LDA": 3.33, "HSE06": 4.71}, {"member": "n = 4 (Al40Ca4Zr4N48)", "r²SCAN+rVV10": 2.63, "r²SCAN": 2.64, "PBEsol": 2.26, "LDA": 2.24, "HSE06": 3.46}, {"member": "n = 6 (Al36Ca6Zr6N48)", "r²SCAN+rVV10": 1.81, "r²SCAN": 1.83, "PBEsol": 1.51, "LDA": 1.47, "HSE06": 2.6}, {"member": "n = 8 (Al32Ca8Zr8N48)", "r²SCAN+rVV10": 1.91, "r²SCAN": 1.93, "PBEsol": 1.58, "LDA": 1.53, "HSE06": 2.67}, {"member": "n = 12 (Al24Ca12Zr12N48)", "r²SCAN+rVV10": 1.77, "r²SCAN": 1.82, "PBEsol": 1.44, "LDA": 1.35, "HSE06": 2.49}], "agreement": {"margin": 0.03, "all methods": {"on_each_member's_sign": {"agree": 6, "disagree": 0}, "on_each_pair's_order": {"agree": 14, "disagree": 0, "too_close_to_tell": 1}}, "r²SCAN against r²SCAN+rVV10": {"on_each_member's_sign": {"agree": 6, "disagree": 0}, "on_each_pair's_order": {"agree": 14, "disagree": 0, "too_close_to_tell": 1}, "mean_difference": 0.0217, "mean_absolute_difference_as_percent_of_the_mean_size": 0.8, "mean_absolute_difference_in_changes_between_members_as_percent_of_their_mean_size": 1.0}, "PBEsol against r²SCAN+rVV10": {"on_each_member's_sign": {"agree": 6, "disagree": 0}, "on_each_pair's_order": {"agree": 15, "disagree": 0}, "mean_difference": -0.438, "mean_absolute_difference_as_percent_of_the_mean_size": 15.6, "mean_absolute_difference_in_changes_between_members_as_percent_of_their_mean_size": 13.4}, "LDA against r²SCAN+rVV10": {"on_each_member's_sign": {"agree": 6, "disagree": 0}, "on_each_pair's_order": {"agree": 15, "disagree": 0}, "mean_difference": -0.417, "mean_absolute_difference_as_percent_of_the_mean_size": 14.8, "mean_absolute_difference_in_changes_between_members_as_percent_of_their_mean_size": 4.9}, "HSE06 against r²SCAN+rVV10": {"on_each_member's_sign": {"agree": 6, "disagree": 0}, "on_each_pair's_order": {"agree": 15, "disagree": 0}, "mean_difference": 0.787, "mean_absolute_difference_as_percent_of_the_mean_size": 28.0, "mean_absolute_difference_in_changes_between_members_as_percent_of_their_mean_size": 4.9}}}, {"quantity": "the barrier to uniform reversal by the layered hexagonal structure, in meV per formula unit", "methods_and_checks": ["DFT, from structures that the learned potential PET-MAD proposed. Each semilocal functional has its own relaxations, and any other method is a single point on those of r²SCAN+rVV10. A barrier is its top over the starting state, so it leaves out the larger climb from any lower structure on the way. Barriers have no measured values. The nearest checks against measurements follow, for r²SCAN+rVV10. The steepest slope of a uniform reversal's energy against its polarisation, in stress-free cells, against alloy films' coercive fields: 4.0 times as large on 9 values (mark 50%). This missed our marks. In clamped AlScN it's 6 times. Films switch by nuclei and moving walls. That slope's relative changes, against those of coercive fields: the changes are 39% off; 12 of 14 go the right way. This met our marks."], "members": [{"member": "n = 0 (Al48N48)", "r²SCAN+rVV10": 226.2, "r²SCAN": 234.8, "PBEsol": 194.5, "LDA": 194.1, "HSE06": 223.6, "RPA@r²SCAN": 243.0}, {"member": "n = 2 (Al44Ca2Zr2N48)", "r²SCAN+rVV10": 203.4, "r²SCAN": 212.4, "PBEsol": 167.8, "LDA": 165.9, "HSE06": 200.2}, {"member": "n = 4 (Al40Ca4Zr4N48)", "r²SCAN+rVV10": 195.0, "r²SCAN": 204.8, "PBEsol": 153.4, "LDA": 149.8, "HSE06": 191.1}, {"member": "n = 6 (Al36Ca6Zr6N48)", "r²SCAN+rVV10": 169.9, "r²SCAN": 180.0, "PBEsol": 130.5, "LDA": 125.6, "HSE06": 167.1}, {"member": "n = 8 (Al32Ca8Zr8N48)", "r²SCAN+rVV10": 165.2, "r²SCAN": 175.7, "PBEsol": 124.5, "LDA": 118.3, "HSE06": 163.6}, {"member": "n = 12 (Al24Ca12Zr12N48)", "r²SCAN+rVV10": 108.4, "r²SCAN": 118.7, "PBEsol": 73.5, "LDA": 64.8, "HSE06": 108.4}], "agreement": {"margin": 2.0, "all methods": {"on_each_member's_sign": {"agree": 6, "disagree": 0}, "on_each_pair's_order": {"agree": 15, "disagree": 0}}, "r²SCAN against r²SCAN+rVV10": {"on_each_member's_sign": {"agree": 6, "disagree": 0}, "on_each_pair's_order": {"agree": 15, "disagree": 0}, "mean_difference": 9.72, "mean_absolute_difference_as_percent_of_the_mean_size": 5.5, "mean_absolute_difference_in_changes_between_members_as_percent_of_their_mean_size": 1.9}, "PBEsol against r²SCAN+rVV10": {"on_each_member's_sign": {"agree": 6, "disagree": 0}, "on_each_pair's_order": {"agree": 15, "disagree": 0}, "mean_difference": -37.3, "mean_absolute_difference_as_percent_of_the_mean_size": 21.0, "mean_absolute_difference_in_changes_between_members_as_percent_of_their_mean_size": 9.7}, "LDA against r²SCAN+rVV10": {"on_each_member's_sign": {"agree": 6, "disagree": 0}, "on_each_pair's_order": {"agree": 15, "disagree": 0}, "mean_difference": -41.6, "mean_absolute_difference_as_percent_of_the_mean_size": 23.4, "mean_absolute_difference_in_changes_between_members_as_percent_of_their_mean_size": 13.4}, "HSE06 against r²SCAN+rVV10": {"on_each_member's_sign": {"agree": 6, "disagree": 0}, "on_each_pair's_order": {"agree": 15, "disagree": 0}, "mean_difference": -2.35, "mean_absolute_difference_as_percent_of_the_mean_size": 1.3, "mean_absolute_difference_in_changes_between_members_as_percent_of_their_mean_size": 3.4}}}, {"quantity": "the barrier on the lowest free path found, in meV per formula unit", "methods_and_checks": ["DFT, from structures that the learned potential PET-MAD proposed. Each semilocal functional has its own relaxations, and any other method is a single point on those of r²SCAN+rVV10. A barrier is its top over the starting state, so it leaves out the larger climb from any lower structure on the way. On a free path the rows of atoms needn't reverse in step, so its barrier depends on the cell's size. The main method is r²SCAN+rVV10. The other methods have only the saddle that is highest in the main one. Barriers have no measured values. The nearest checks against measurements follow, for r²SCAN+rVV10. The steepest slope of a uniform reversal's energy against its polarisation, in stress-free cells, against alloy films' coercive fields: 4.0 times as large on 9 values (mark 50%). This missed our marks. In clamped AlScN it's 6 times. Films switch by nuclei and moving walls. That slope's relative changes, against those of coercive fields: the changes are 39% off; 12 of 14 go the right way. This met our marks."], "members": [{"member": "n = 0 (Al48N48)", "r²SCAN+rVV10": 95.0, "r²SCAN": 91.4, "PBEsol": 92.5, "LDA": 96.0, "HSE06": 92.0}, {"member": "n = 2 (Al44Ca2Zr2N48)", "r²SCAN+rVV10": 81.3, "r²SCAN": 77.8, "PBEsol": 79.9, "LDA": 83.0, "HSE06": 78.5}, {"member": "n = 4 (Al40Ca4Zr4N48)", "r²SCAN+rVV10": 71.4, "r²SCAN": 68.6, "PBEsol": 68.3, "LDA": 70.9, "HSE06": 67.7}, {"member": "n = 6 (Al36Ca6Zr6N48)", "r²SCAN+rVV10": 54.4, "r²SCAN": 51.3, "PBEsol": 52.3, "LDA": 55.0, "HSE06": 50.4}, {"member": "n = 8 (Al32Ca8Zr8N48)", "r²SCAN+rVV10": 32.7, "r²SCAN": 27.7, "PBEsol": 34.3, "LDA": 38.1, "HSE06": 25.3}, {"member": "n = 12 (Al24Ca12Zr12N48)", "r²SCAN+rVV10": 33.1, "r²SCAN": 35.3, "PBEsol": 26.0, "LDA": 23.1, "HSE06": 32.3}], "agreement": {"margin": 2.0, "all methods": {"on_each_member's_sign": {"agree": 6, "disagree": 0}, "on_each_pair's_order": {"agree": 14, "disagree": 1}}, "r²SCAN against r²SCAN+rVV10": {"on_each_member's_sign": {"agree": 6, "disagree": 0}, "on_each_pair's_order": {"agree": 14, "disagree": 0, "too_close_to_tell": 1}, "mean_difference": -2.63, "mean_absolute_difference_as_percent_of_the_mean_size": 5.5, "mean_absolute_difference_in_changes_between_members_as_percent_of_their_mean_size": 8.2}, "PBEsol against r²SCAN+rVV10": {"on_each_member's_sign": {"agree": 6, "disagree": 0}, "on_each_pair's_order": {"agree": 14, "disagree": 0, "too_close_to_tell": 1}, "mean_difference": -2.43, "mean_absolute_difference_as_percent_of_the_mean_size": 4.8, "mean_absolute_difference_in_changes_between_members_as_percent_of_their_mean_size": 10.4}, "LDA against r²SCAN+rVV10": {"on_each_member's_sign": {"agree": 6, "disagree": 0}, "on_each_pair's_order": {"agree": 14, "disagree": 0, "too_close_to_tell": 1}, "mean_difference": -0.3, "mean_absolute_difference_as_percent_of_the_mean_size": 5.2, "mean_absolute_difference_in_changes_between_members_as_percent_of_their_mean_size": 17.8}, "HSE06 against r²SCAN+rVV10": {"on_each_member's_sign": {"agree": 6, "disagree": 0}, "on_each_pair's_order": {"agree": 14, "disagree": 0, "too_close_to_tell": 1}, "mean_difference": -3.62, "mean_absolute_difference_as_percent_of_the_mean_size": 5.9, "mean_absolute_difference_in_changes_between_members_as_percent_of_their_mean_size": 7.9}}}, {"quantity": "the polarisation that reverses by the layered hexagonal structure, in μC/cm²", "methods_and_checks": ["DFT, from structures that the learned potential PET-MAD proposed. Each semilocal functional has its own relaxations, and any other method is a single point on those of r²SCAN+rVV10. The nearest checks against measurements follow, for r²SCAN+rVV10. The polarisation, against the remanent one of AlScN, AlBN, AlYN, AlGdN, GaScN and ZnMgO films: 7% off on 15 values (mark 10%); the changes are 37% off; 6 of 6 go the right way. This met our marks."], "members": [{"member": "n = 0 (Al48N48)", "r²SCAN+rVV10": 135.0, "r²SCAN": 134.7, "PBEsol": 133.8, "LDA": 136.0}, {"member": "n = 2 (Al44Ca2Zr2N48)", "r²SCAN+rVV10": 128.2, "r²SCAN": 128.1, "PBEsol": 127.1, "LDA": 129.0}, {"member": "n = 4 (Al40Ca4Zr4N48)", "r²SCAN+rVV10": 121.8, "r²SCAN": 121.7, "PBEsol": 120.7, "LDA": 122.0}, {"member": "n = 6 (Al36Ca6Zr6N48)", "r²SCAN+rVV10": 115.2, "r²SCAN": 115.4, "PBEsol": 113.9, "LDA": 114.9}, {"member": "n = 8 (Al32Ca8Zr8N48)", "r²SCAN+rVV10": 111.0, "r²SCAN": 111.2, "PBEsol": 109.7, "LDA": 110.6}, {"member": "n = 12 (Al24Ca12Zr12N48)", "r²SCAN+rVV10": 91.6, "r²SCAN": 93.0, "PBEsol": 89.6, "LDA": 87.7}], "agreement": {"margin": 0.3, "all methods": {"on_each_member's_sign": {"agree": 6, "disagree": 0}, "on_each_pair's_order": {"agree": 15, "disagree": 0}}, "r²SCAN against r²SCAN+rVV10": {"on_each_member's_sign": {"agree": 6, "disagree": 0}, "on_each_pair's_order": {"agree": 15, "disagree": 0}, "mean_difference": 0.217, "mean_absolute_difference_as_percent_of_the_mean_size": 0.3, "mean_absolute_difference_in_changes_between_members_as_percent_of_their_mean_size": 3.5}, "PBEsol against r²SCAN+rVV10": {"on_each_member's_sign": {"agree": 6, "disagree": 0}, "on_each_pair's_order": {"agree": 15, "disagree": 0}, "mean_difference": -1.33, "mean_absolute_difference_as_percent_of_the_mean_size": 1.1, "mean_absolute_difference_in_changes_between_members_as_percent_of_their_mean_size": 1.9}, "LDA against r²SCAN+rVV10": {"on_each_member's_sign": {"agree": 6, "disagree": 0}, "on_each_pair's_order": {"agree": 15, "disagree": 0}, "mean_difference": -0.433, "mean_absolute_difference_as_percent_of_the_mean_size": 0.9, "mean_absolute_difference_in_changes_between_members_as_percent_of_their_mean_size": 10.4}}}]}